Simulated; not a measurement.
{"formula": "AgCrSnS4", "space_group": "Imma", "property": "effective masses", "method": {"name": "r²SCAN without spin–orbit coupling or phonons, as the bare bands' conductivity masses, averaged over each edge's carriers at 300 K", "program": "The DFT code and BoltzTraP2 26.3.1", "known_error": "We have no test on magnets, whose masses depend strongly on the functional."}, "notes": ["A carrier's mass is the harmonic mean over directions.", "The distance to the next band is the least at one k-point, among the states within 0.1 eV of the edge.", "The moments are held in their order, which a real crystal may have lost at 300 K. Another order, even of nearly the same energy, can halve or double a heavy mass.", "The remaining notes are on the crystal's structure and ground state.", "r²SCAN can choose the wrong magnetic order, or give one to a crystal that really has none."], "caution": "The crystal's structure or ground state is in some doubt; see the notes after the results.", "values": {"electron_mass_mₑ": 0.39, "electron_masses_by_direction_mₑ": {"along a": 0.33, "along c": 0.39, "along b": 0.48}, "electron_density_of_states_mass_mₑ": 0.37, "effective_density_of_conduction_states_at_300_K_per_cm3": 5.5e+18, "distance_to_the_next_conduction_band_of_its_spin_eV": 0.11, "hole_mass_mₑ": 1.3, "hole_masses_by_direction_mₑ": {"along c": 0.91, "along a": 1.4, "along b": 2.1}, "hole_density_of_states_mass_mₑ": 3.0, "effective_density_of_valence_states_at_300_K_per_cm3": 1.3e+20, "distance_to_the_next_valence_band_of_its_spin_eV": 0.0}, "structure": {"cell": {"a": 7.307, "b": 7.547, "c": 10.439}, "sites": [["Ag", "4e", 0, 0.25, 0.6419], ["Cr", "4c", 0.25, 0.25, 0.25], ["Sn", "4a", 0, 0, 0], ["S", "8h", 0, 0.0354, 0.2434], ["S", "8i", 0.2403, 0.25, 0.0166]], "relaxed_in": "r²SCAN", "starting_structure": "a calculated one from the Materials Project"}, "ground_state": {"method": "r²SCAN", "program": "dft", "energy_above_hull_meV_per_atom": 0, "magnetic_order": "antiferromagnetic"}, "notes_on_the_results": {"notes": ["The magnetic cell is twice as large as the crystal's primitive cell. That folds the bands, so the next band can be the same one, brought from another wavevector.", "The remaining notes are on the crystal's structure and ground state.", "Without a U, the gap in r²SCAN of a compound with moments on an open d shell can be several times too narrow."]}, "run_times": {"this_property": ["r²SCAN single point with band energies, 8 runs (28 atoms, 72 k-points, spin-polarised): from 28 s (bands at 26 k-points) to 1.8 min (bands at 254 k-points) on 16 vCPUs (AMD EPYC), summing to 12 min.", "BoltzTraP2, band interpolation and Boltzmann transport (28 atoms, 18 bands, 661 irreducible k-points): 12 s on 4 vCPUs (Intel Xeon).", "Together these used 3.1 vCPU-hours."]}}